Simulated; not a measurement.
{"formula": "Na3ScCr2S6", "space_group": "C2/m", "property": "Bader charges", "method": {"name": "r²SCAN, with Bader's analysis of the density", "program": "our DFT code", "known_error": "In our tests on over 100 crystals, our DFT code's and VASP's mean charges of an element differed by 0.01 e in the median, and by about 0.3 e at most, in perchlorates, where our DFT code's match a calculation with all the electrons."}, "notes": ["A Bader charge is not an oxidation state: in a salt it's usually smaller, and in an alloy it also counts how the atoms share the space.", "Our own script averages the atoms' charges, and gives any maximum of the density on a bond between two like atoms of a non-metal or metalloid to those atoms.", "The remaining notes are on the crystal's structure and ground state.", "r²SCAN can choose the wrong magnetic order, or give one to a crystal that really has none."], "caution": "The crystal's structure or ground state is in some doubt; see the notes after the results.", "values": {"mean_charges_e": {"Na": 0.86, "Sc": 1.88, "Cr": 1.44, "S": -1.22}, "mean_basin_volumes_Å3": {"Na": 8.9, "Sc": 9.9, "Cr": 9.9, "S": 27.7}}, "structure": {"cell": {"a": 6.28, "b": 10.877, "c": 6.856, "beta": 107.83}, "sites": [["Na", "2a", 0, 0, 0], ["Na", "4g", 0, 0.336, 0], ["Sc", "2d", 0, 0.5, 0.5], ["Cr", "4h", 0, 0.1669, 0.5], ["S", "4i", 0.2208, 0, 0.7073], ["S", "8j", 0.2434, 0.3258, 0.707]], "relaxed_in": "r²SCAN", "starting_structure": "a calculated one from the Alexandria database"}, "ground_state": {"method": "r²SCAN", "program": "our DFT code", "energy_above_hull_meV_per_atom": 16, "magnetic_order": "antiferromagnetic", "kind_of_order_is_decided_in_this_method": false}, "notes_on_the_results": {"notes": ["The remaining notes are on the crystal's structure and ground state.", "The magnetic order is undecided, since the lowest states are too close to rank with confidence.", "The gap depends on the order: in r²SCAN and on the same k-points, another state, with a net moment of 6.0 μB per formula unit, has a gap that is 0.12 eV narrower.", "Without a U, the gap in r²SCAN of a compound with moments on an open d shell can be several times too narrow."]}, "run_times": {"this_property": ["Our DFT code, r²SCAN single point with Bader charges (24 atoms, 96 k-points, spin-polarised): 38 s on 16 vCPUs (Intel Xeon)."]}}